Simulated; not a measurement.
{"formula": "LuZn3P3", "space_group": "P6_3/mmc", "property": "refractive index and optical absorption", "method": {"name": "r²SCAN by independent particles, moved to HSE06's gap, without excitons, local fields, phonons or spin–orbit coupling", "program": "dft", "known_error": "In our tests on 54 crystals with direct gaps over 1.2 eV, it missed the refractive index measured below the gap by 3% on average, while Abbe numbers were about a quarter too high, and absorption near the edge was often only half the measured."}, "structure": {"cell": {"a": 3.941, "c": 19.655}, "sites": [["Lu", "2a", 0, 0, 0], ["Zn", "2c", "1/3", "2/3", 0.25], ["Zn", "4f", "1/3", "2/3", 0.6282], ["P", "2d", "1/3", "2/3", 0.75], ["P", "4f", "1/3", "2/3", 0.0823]], "relaxed_in": "r²SCAN", "starting_structure": "a calculated one, made by putting other elements into a structure from the Materials Project or the Crystallography Open Database and relaxing it with the learned potential PET-OMat"}, "values": {"refractive_index_at_long_wavelengths": 3.29, "electronic_permittivity": 10.8, "refractive_index_at_589_nm": 3.87, "refractive_index_at_589_nm_by_polarisation": {"across c": 3.86, "along c": 3.89}, "birefringence_at_long_wavelengths": 0.027, "birefringence_at_589_nm": 0.031, "abbe_number": null, "onset_of_direct_absorption_at_1_per_μm_eV": 2.24, "onset_above_band_gap_eV": 1.34, "onset_of_direct_absorption_at_10_per_μm_eV": 2.54, "direct_absorption_at_589_nm_per_μm": 0, "efficiency_of_an_ideal_solar_cell_0.5_μm_thick_by_direct_absorption_percent": 5.3}, "ground_state": {"method": "r²SCAN", "program": "dft", "energy_above_hull_meV_per_atom": 0, "magnetic_order": "none"}, "notes_on_the_results": {"notes": ["Every transition is moved up by 0.49 eV, which makes the least direct gap 2.10 eV, as in HSE06. The band gap in HSE06 is 0.91 eV, and without phonons nothing is absorbed between the two.", "The transition across r²SCAN's least direct gap, at Γ, is weak: its Kane energy 2|p|²/m is 0.02 eV, as a mean over polarisations (0.03 across c and 0.00 along c). That is summed over the 2 transitions within about 0.03 eV of the lowest. The first transition at that point whose mean Kane energy is 1 eV or more lies 0.21 eV higher.", "Some polarisation reaches 1 per μm at 2.23 eV, and at 2.41 eV all of them do, a spread of 0.18 eV. By axis, it is first reached at 2.23 eV across c and 2.41 eV along c.", "Up to 9 eV, the mean ε₂, smoothed by 0.1 eV, has a peak of 20 at 3.5 eV.", "The mean index rises by 0.7015 from 656 to 486 nm, for an Abbe number of 4.1, which doesn't count, since the crystal absorbs at or near those wavelengths.", "Sunlight (AM1.5G) offers 52.1 mA/cm² above the band gap of 0.91 eV, of which a film 500 nm thick on a mirror, with no reflection at its front, absorbs 10.0 by direct transitions. With only the radiative loss of a perfect absorber with that gap, a film's efficiency would be 5.3%. With so indirect a gap a real film also absorbs with a phonon's help, as silicon does, and could be far more efficient.", "The onsets share the error of HSE06's gap. In our tests on 27 semiconductors to which it gave under 1 eV, HSE06 missed the measured gap by 0.2 eV on average.", "The remaining notes are on the crystal's structure and ground state.", "At its size, the gap in r²SCAN is typically 20 to 40% too narrow, by our tests, and can be under half the real one."]}, "run_times": {"this_property": ["HSE06 single point with band energies (14 atoms, 98 k-points, bands at 3 k-points): 2.1 min on 16 vCPUs (Intel Xeon).", "r²SCAN single point with independent-particle optics (14 atoms, 162 k-points, 138 bands, k·p interpolation between the k-points): 87 s on 4 vCPUs (Intel Xeon).", "r²SCAN single point with independent-particle optics (14 atoms, 162 k-points, 1 k-point for the optics, 33 empty bands): 38 s on 4 vCPUs (Intel Xeon).", "Together these used 42 vCPU-minutes."]}}